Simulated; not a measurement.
{"formula": "Ce2UNpN4", "space_group": "P2/m", "property": "band gap", "method": {"name": "HSE06, without phonons or spin–orbit coupling", "program": "dft", "known_error": "In our tests HSE06 left no gap in two magnets that are measured to have one of about 1 eV or more."}, "notes": ["The calculation keeps the crystal's symmetry, so it could miss a gap that needs orbitals or charges to order, or atoms to pair.", "The remaining notes are on the crystal's structure and ground state.", "r²SCAN leaves the 4f electron of trivalent Ce at the Fermi level, which can make an insulator a metal. A partly filled 4f shell has several states in r²SCAN, and a calculation can end in one that is up to 0.1 eV per atom above the lowest.", "A partly filled 5f shell has several states in r²SCAN, and a calculation can end in one that is up to 0.1 eV per atom above the lowest, with another gap and another ranking of the magnetic orders. In our tests, r²SCAN's volumes for metals with moments on uranium, plutonium or americium ran from 6% too small to 15% too large. In our tests against measurement, r²SCAN bound U₂N₃ too strongly, by 0.12 to 0.15 eV per atom, though it had UN's formation energy right.", "The ground state's moments on uranium and neptunium are the spins alone, without the orbital moments that spin–orbit coupling brings. The real moments on uranium and neptunium, and their order, may be quite different, and in many such metals they vanish.", "DFT can miss strong correlation in the 5f bands of uranium and neptunium, so the real states at the Fermi level may be quite different.", "r²SCAN can give a metal moments that are too large, or that the real one lacks, and can choose the wrong order."], "caution": "The crystal's structure or ground state is in some doubt; see the notes after the results.", "values": {"band_gap_eV": 0.0}, "structure": {"cell": {"a": 6.096, "b": 3.524, "c": 6.145, "beta": 109.25}, "sites": [["Ce", "1a", 0, 0, 0], ["Ce", "1e", 0.5, 0.5, 0], ["U", "1f", 0, 0.5, 0.5], ["Np", "1g", 0.5, 0, 0.5], ["N", "2m", 0.2319, 0, 0.7226], ["N", "2n", 0.2479, 0.5, 0.2745]], "relaxed_in": "r²SCAN", "starting_structure": "a calculated one from the Alexandria database"}, "ground_state": {"method": "r²SCAN", "program": "dft", "energy_above_hull_meV_per_atom": 0, "band_gap_eV": 0.0, "band_gap_with_spin_orbit_eV": 0.0, "magnetic_order": "antiferromagnetic", "kind_of_order_is_decided_in_this_method": false}, "notes_on_the_results": {"notes": ["The remaining notes are on the crystal's structure and ground state.", "The magnetic order is undecided, since the lowest states are too close to rank with confidence."]}, "run_times": {"this_property": ["HSE06 single point with band energies, 2 runs (16 atoms, 70 k-points, bands at 14 k-points, spin-polarised): 68 min to 2.1 h each on 16 vCPUs (Intel Xeon).", "PBEsol+U single point, 3 runs (16 atoms, 8 k-points, spin-polarised): 44 s to 5.8 min each on 4 vCPUs (Intel Xeon), summing to 11 min.", "PBEsol+U search for the lowest filling of the orbitals (16 atoms, 8 k-points, spin-polarised, light settings): 10 min on 4 vCPUs (Intel Xeon).", "PBEsol+U single point, with its SCF unconverged (16 atoms, 8 k-points, spin-polarised): 1.7 min on 4 vCPUs (Intel Xeon).", "HSE06 single point with band energies, with its SCF unconverged, 2 runs (16 atoms, 70 k-points, bands at 14 k-points, spin-polarised): 8.8 to 10 min each on 16 vCPUs (Intel Xeon).", "Together these used 58 vCPU-hours."]}}